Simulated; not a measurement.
{"formula": "ZnC8O4F4·4H2O", "space_group": "P-1", "property": "spin–orbit splittings at the band edges", "method": {"name": "r²SCAN with spin–orbit coupling", "program": "dft", "known_error": "In our tests on 11 semiconductors with no atom heavier than tellurium, r²SCAN's split-off energies were typically 5% under the measured ones (in Carrier and Wei, arXiv:cond-mat/0403409), while its gaps are usually too narrow, and its spin splittings have had only one test against measurement (Sakano et al., arXiv:1205.3005)."}, "notes": ["The bands, and so the gap, were made self-consistent with spin–orbit coupling, with no atom moved.", "The crystal has an inversion, which with time reversal keeps every level twofold, so no band's spins are split.", "Coordinates of k are in the reciprocal axes of the conventional cell.", "The remaining notes are on the crystal's structure and ground state.", "The gap in r²SCAN+rVV10 is typically 20 to 30% too narrow, by our tests."], "structure": {"cell": {"a": 5.04, "b": 6.481, "c": 8.954, "alpha": 73.26, "beta": 91.04, "gamma": 74.15}, "sites": [["Zn", "1a", 0, 0, 0], ["H", "2i", 0.1604, 0.1773, 0.209], ["H", "2i", 0.1853, 0.5916, 0.0847], ["H", "2i", 0.3138, 0.6596, 0.9277], ["H", "2i", 0.4225, -0.0049, 0.1815], ["C", "2i", 0.1843, 0.3673, 0.7638], ["C", "2i", 0.3421, 0.438, 0.6265], ["C", "2i", 0.3838, 0.3272, 0.513], ["C", "2i", 0.4593, 0.6134, 0.6087], ["O", "2i", 0.0204, 0.5201, 0.8052], ["O", "2i", 0.2283, 0.1586, 0.8269], ["O", "2i", 0.2207, 0.0366, 0.1837], ["O", "2i", 0.2927, 0.6925, 0.0263], ["F", "2i", 0.2669, 0.165, 0.5168], ["F", "2i", 0.4297, 0.7276, 0.7135]], "relaxed_in": "r²SCAN+rVV10", "starting_structure": "a measured one from the Crystallography Open Database"}, "values": {"r²SCAN_gap_without_the_coupling_eV": 3.55, "r²SCAN_gap_with_the_coupling_eV": 3.55, "valence_top_at": "zone-boundary point k = (0.5, 0.5, 0)", "conduction_bottom_at": "zone-boundary point k = (0.5, 0.5, 0)", "valence_spin_splitting_meV": 0, "valence_spin_splitting_coefficient_α_eV_Å": 0, "conduction_spin_splitting_meV": 0, "conduction_spin_splitting_coefficient_α_eV_Å": 0}, "ground_state": {"method": "r²SCAN+rVV10", "program": "dft", "energy_above_hull_meV_per_atom": 202, "magnetic_order": "none"}, "notes_on_the_results": {"notes": ["Without the coupling, neither edge is a threefold level that lies clear of the other bands, so no split-off energy is given.", "The remaining notes are on the crystal's structure and ground state.", "Its volume ends 8% smaller than in the measured structure from which it began. The calculation leaves out thermal and zero-point expansion."]}, "run_times": {"this_property": ["r²SCAN single point, 2 runs (29 atoms): 6 s (48 k-points) and 15 s (160 k-points) on 16 vCPUs (AMD EPYC).", "r²SCAN single point with band energies, 2 runs (29 atoms, 48 k-points): 8 s (bands at 7 k-points) and 13 s (bands at 101 k-points) on 16 vCPUs (AMD EPYC).", "r²SCAN+SOC single point with band energies (29 atoms, 48 k-points, with a search for the band edges over many further k-points): 25 s on 16 vCPUs (AMD EPYC).", "Together these used 18 vCPU-minutes."]}}